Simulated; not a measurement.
{"formula": "Ca2Au4Zn3Al", "space_group": "P-4m2", "property": "Mössbauer parameters", "of": {"nucleus": "197Au"}, "method": {"name": "r²SCAN", "program": "dft", "known_error": "Those of linear gold(I) were 11 to 38% too small, and those of square-planar gold(III) up to 1.9 mm/s off, most of all where the measured one is near zero."}, "notes": ["Spin–orbit coupling is left out, which can move the gradients at and beside Au. In our tests it moved some heavy elements' by next to nothing, and Bi's in Bi₂Se₃ by over half.", "The line was fitted to shifts from −1.47 to +2.45 mm/s, so one outside that range may be further off."], "caution": "Some of these results are doubtful; see the notes after them.", "values": {"sites": {"Au1": {"isomer_shift_mm_per_s": null, "quadrupole_splitting_mm_per_s": 1.24, "Vzz_1e21_V_per_m2": 11.7, "asymmetry": 0, "Vzz_axis": "along c"}, "Au2": {"isomer_shift_mm_per_s": null, "quadrupole_splitting_mm_per_s": 1.01, "Vzz_1e21_V_per_m2": 9.48, "asymmetry": 0, "Vzz_axis": "along c"}, "Au3": {"isomer_shift_mm_per_s": null, "quadrupole_splitting_mm_per_s": 0.84, "Vzz_1e21_V_per_m2": 7.93, "asymmetry": 0.09, "Vzz_axis": "at right angles to c"}}}, "structure": {"cell": {"a": 4.347, "c": 10.637}, "sites": [["Ca", "2g", 0, 0.5, 0.2437], ["Au", "1a", 0, 0, 0], ["Au", "1b", 0.5, 0.5, 0], ["Au", "2g", 0, 0.5, 0.6326], ["Zn", "1c", 0.5, 0.5, 0.5], ["Zn", "2g", 0, 0.5, 0.8685], ["Al", "1d", 0, 0, 0.5]], "relaxed_in": "r²SCAN", "starting_structure": "a calculated one from the Alexandria database"}, "ground_state": {"method": "r²SCAN", "program": "dft", "energy_above_hull_meV_per_atom": 31, "magnetic_order": "none"}, "notes_on_the_results": {"notes": ["The parameters are for atoms at rest. Velocities are for the γ ray of 77.3 keV. The splitting has the sign of eQVzz, for the ground level's tabulated quadrupole moment Q of +547 mb (Stone, IAEA, INDC(NDS)-0833, 2021). A site's number counts its element's sites in the structure's order.", "At Au1 the isomer shift comes out as +3.97 mm/s.", "At Au2 the isomer shift comes out as +3.88 mm/s.", "At Au2, a coarser mesh of k-points changes the quadrupole splitting by 0.06 mm/s.", "At Au3 the isomer shift comes out as +5.49 mm/s.", "By Löwdin's projections in the DFT code, Au1's d orbitals hold 9.77 electrons, and dxy + dx²−y² − (dxz + dyz)/2 − dz² is 0.00, with z along the axis of Vzz; Au2's d orbitals hold 9.77 electrons, and dxy + dx²−y² − (dxz + dyz)/2 − dz² is 0.00, with z along the axis of Vzz; Au3's d orbitals hold 9.68 electrons, and dxy + dx²−y² − (dxz + dyz)/2 − dz² is −0.03, with z along the axis of Vzz. These counts move charge from anions to cations, so they compare only between sites with like neighbours, and to about 0.03 electron. A positive imbalance makes Vzz more positive, but uneven p orbitals, which aren't counted, often outweigh it.", "The isomer shift is against a source in Pt, from the density at the nucleus by a straight line that is fitted to the measured shifts of 12 sites. It misses those by nearly a fifth of their range, so the shift isn't given as a value."]}, "run_times": {"this_property": ["r²SCAN single point with electric field gradients (10 atoms, 1,960 k-points): 49 s on 4 vCPUs (AMD EPYC).", "r²SCAN single point with electric field gradients on a coarser k-mesh as a check (10 atoms, 968 k-points): 1.8 min on 4 vCPUs (Intel Xeon).", "r²SCAN single point (10 atoms, 432 k-points): 42 s on 4 vCPUs (AMD EPYC).", "Together these used 13 vCPU-minutes."]}}